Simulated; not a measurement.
{"formula": "Zr6CoSn2", "space_group": "P-62m", "property": "electric field gradients and quadrupole couplings", "method": {"name": "r²SCAN", "program": "dft", "known_error": "In our tests on 74 crystals, 83 quadrupole couplings of various elements lay typically 10% from the measured ones, and within 25% four times in five, though small ones can be far off."}, "notes": ["The gradients are for atoms at rest. Vzz is the tensor's principal value of largest size. A coupling is the size of eQVzz/h, for the isotope's tabulated quadrupole moment Q (Stone, IAEA, INDC(NDS)-0833, 2021). A site's number counts its element's sites in the structure's order.", "Spin–orbit coupling is left out, which can move the gradients at and beside Sn. In our tests it moved some heavy elements' by next to nothing, and Bi's in Bi₂Se₃ by over half."], "caution": "Some of these results are doubtful; see the notes after them.", "structure": {"cell": {"a": 7.998, "c": 3.479}, "sites": [["Zr", "3f", 0.3962, 0, 0], ["Zr", "3g", 0.7602, 0, 0.5], ["Co", "1a", 0, 0, 0], ["Sn", "2d", "1/3", "2/3", 0.5]], "relaxed_in": "r²SCAN", "starting_structure": "a calculated one from the Materials Project"}, "values": {"sites": {"Zr1": {"Vzz_1e21_V_per_m2": 6.39, "asymmetry": 0.95, "isotope": "91Zr", "quadrupole_coupling_size_MHz": 27.2, "highest_NQR_line_MHz": 7.26}, "Zr2": {"Vzz_1e21_V_per_m2": -3.26, "asymmetry": 0.16, "isotope": "91Zr", "quadrupole_coupling_size_MHz": 13.9, "highest_NQR_line_MHz": 4.14}, "Co": {"Vzz_1e21_V_per_m2": 9.05, "asymmetry": 0.0, "Vzz_axis": "along c", "isotope": "59Co", "quadrupole_coupling_size_MHz": 91.9, "highest_NQR_line_MHz": 19.7}, "Sn": {"Vzz_1e21_V_per_m2": 16.2, "asymmetry": 0.0}}}, "ground_state": {"method": "r²SCAN", "program": "dft", "energy_above_hull_meV_per_atom": 0, "magnetic_order": "none"}, "notes_on_the_results": {"notes": ["By Löwdin's projections, Co's d orbitals hold 7.87 electrons, and dxy + dx²−y² − (dxz + dyz)/2 − dz² is +0.06, with z along the axis of Vzz. These counts move charge from anions to cations, so they compare only between sites with like neighbours, and to about 0.03 electron. A positive imbalance makes Vzz more positive, but uneven p orbitals, which aren't counted, often outweigh it.", "At Zr1, Zr2 and Sn, a coarser mesh of k-points may change the gradient by up to a quarter, or by 0.04 × 10²¹ V/m² where it is small.", "Where the asymmetry is near 1, Vzz's sign and axis say little."]}, "run_times": {"this_property": ["r²SCAN single point with electric field gradients (9 atoms, 2,783 k-points): 28 s on 16 vCPUs (AMD EPYC).", "r²SCAN single point with electric field gradients (9 atoms, 1,152 k-points): 58 s on 4 vCPUs (AMD EPYC).", "r²SCAN single point (9 atoms, 686 k-points): 49 s on 4 vCPUs (AMD EPYC).", "Together these used 15 vCPU-minutes."]}}